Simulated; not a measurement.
{"formula": "La6RhIn2", "space_group": "P-62m", "property": "magnetic ground state among collinear orders", "method": {"name": "r²SCAN", "program": "dft", "known_error": "On metals with no moment on V to Ni or in an f shell in our tests, it told rightly whether a magnet has a net moment or is an antiferromagnet in 4 of 7, gave moments to 7 of 18 that have no magnetic order, and made weak magnets' moments several times too large. Its competing phases and elements may have used any of our builds. Put on one zero, their energies agreed within 0.13 meV per atom in nine of ten, but about one magnetic run in fifty ended in another state."}, "notes": ["The moments are spins alone, and a site's is that within a sphere whose radius is about 0.4 of its atom's shortest bond.", "A label such as La1 counts that element's sites, in the structure's order.", "r²SCAN can give a metal moments that are too large, or that the real one lacks, and can choose the wrong order."], "caution": "Some of these results are doubtful; see the notes after them.", "values": {"magnetic_order": "antiferromagnetic", "kind_of_order_is_decided_in_this_method": false, "net_moment_μB_per_formula_unit": 0.0, "site_moments_μB": {"La1": [0.26, -0.26, 0.22, -0.22, 0.15, -0.15], "La2": [0.13, -0.13, 0.0]}, "list_of_orders": [{"order": "the ground state's order (spins opposed in 1/3 of the La1–La1 pairs at 4.81 Å)", "energy_meV_per_magnetic_atom": -14.3}, {"order": "parallel spins on La1 with the smaller La1 opposed (0.2 μB on only 2/3 of the La)", "energy_meV_per_magnetic_atom": -11.4}, {"order": "spins opposed in 2/3 of the La1–La1 pairs at 4.81 Å (0.2 μB on only 2/3 of the La)", "energy_meV_per_magnetic_atom": -11.0}, {"order": "parallel spins", "energy_meV_per_magnetic_atom": 0}]}, "structure": {"cell": {"a": 9.167, "c": 3.952}, "sites": [["La", "3f", 0.4042, 0, 0], ["La", "3g", 0.7643, 0, 0.5], ["Rh", "1a", 0, 0, 0], ["In", "2d", "1/3", "2/3", 0.5]], "relaxed_in": "r²SCAN", "starting_structure": "a calculated one from the Alexandria database"}, "ground_state": {"method": "r²SCAN", "program": "dft", "energy_above_hull_meV_per_atom": 40}, "notes_on_the_results": {"notes": ["By their coarse meshes of k-points, the list's energies can be several meV off.", "The magnetic order is undecided, since the lowest states are too close to rank with confidence. One of them has a net moment of 0.7 μB per formula unit, and the values are for another. Spins are parallel out to 3.95 Å, and opposed in 1/3 of the La1–La1 pairs at 4.83 Å and in 1/3 at 6.24 Å. The spins form (100) layers 1.5 to 3.2 Å apart, three up and three down.", "This is the lowest state found from seven collinear starts. The list's distances and energies, per magnetic atom, are from rougher runs with fewer k-points, on the structure relaxed from parallel spins. With the two compared states relaxed and with the full k-points, this state lies 1.8 meV per magnetic atom below the state whose large La spins are parallel. The list leaves out the state without moments, which lies at +17.8. The atoms that count as magnetic here are half of the La.", "In its magnetic order, a distortion shifts atoms by up to 0.02 Å, which is averaged out in the structure that is given."]}}